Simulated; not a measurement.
{"formula": "Ba4BiSbO", "space_group": "I4mm", "property": "electronic permittivity and Born charges", "method": {"name": "HSE06 perturbation theory, with the ions held, on the structure from r²SCAN+rVV10", "program": "dft", "known_error": "In our tests of HSE06 on 19 crystals without moments, the electronic permittivity was typically 2% from the measured one, and at worst 35% too low."}, "notes": ["The indices and the reflectance, at normal incidence, hold well below the gap and above the vibrations, and the polarisability is by Clausius and Mossotti's relation. A single permittivity is a mean over directions, and the single index and the reflectance follow from the mean electronic permittivity. The principal indices are listed lowest first, and the birefringence is their spread.", "Tensors have x along a and y in the plane of a and b, and a Born tensor is that of the atom at its site's listed position, with a row for each direction of the field. An element's sites are numbered in the structure's order.", "The structure's stability wasn't tested in HSE06.", "The remaining notes are on the crystal's structure and ground state.", "The ground state's two gaps alone don't show whether spin–orbit coupling has inverted the bands.", "Without spin–orbit coupling, the gap in r²SCAN+rVV10 of a compound of Pb, Bi or Po can be far wider than the real one, as it is in PbTe and Bi₂Te₃.", "With spin–orbit coupling a gap in r²SCAN+rVV10 is usually too narrow, unless the bands are inverted, so it needn't be nearer the real one than the gap without."], "caution": "Some of these results are doubtful; see the notes after them.", "values": {"electronic_permittivity": 8.07, "refractive_index": 2.84, "principal_refractive_indices": [2.783, 2.869, 2.869], "birefringence": 0.086, "reflectance_below_the_gap": 0.23, "electronic_polarisability_Å3_per_formula_unit": 43.0, "electronic_permittivity_tensor": [[8.23, 0, 0], [0, 8.23, 0], [0, 0, 7.74]], "born_charges_e": [{"site": "Ba1", "mean": 2.61, "tensor": [[2.56, 0, 0], [0, 2.56, 0], [0, 0, 2.7]]}, {"site": "Ba2", "mean": 2.41, "tensor": [[2.5, 0, 0], [0, 2.5, 0], [0, 0, 2.23]]}, {"site": "Ba3", "mean": 2.54, "tensor": [[2.73, 0, 0], [0, 2.53, 0], [0, 0, 2.35]]}, {"site": "Bi", "mean": -3.36, "tensor": [[-3.47, 0, 0], [0, -3.47, 0], [0, 0, -3.12]]}, {"site": "Sb", "mean": -3.53, "tensor": [[-3.43, 0, 0], [0, -3.43, 0], [0, 0, -3.73]]}, {"site": "O", "mean": -3.21, "tensor": [[-3.42, 0, 0], [0, -3.42, 0], [0, 0, -2.77]]}]}, "structure": {"cell": {"a": 5.237, "c": 18.701}, "sites": [["Ba", "2a", 0, 0, 0], ["Ba", "2a", 0, 0, 0.3462], ["Ba", "4b", 0, 0.5, 0.1625], ["Bi", "2a", 0, 0, 0.8028], ["Sb", "2a", 0, 0, 0.5291], ["O", "2a", 0, 0, 0.1426]], "relaxed_in": "r²SCAN+rVV10", "starting_structure": "a calculated one, made by putting other elements into a structure from the Materials Project or the Crystallography Open Database and relaxing it with the learned potential PET-OMat"}, "ground_state": {"method": "r²SCAN+rVV10", "program": "dft", "energy_above_hull_meV_per_atom": 0, "magnetic_order": "none"}, "notes_on_the_results": {"notes": ["Where the gap without exact exchange is narrow or closed, as it is here, HSE06's electronic permittivity can be far off.", "Spin–orbit coupling may invert the bands, and these values, which leave it out, could then be far off."]}, "run_times": {"this_property": ["HSE06 single point (7 atoms, 36 k-points): 18 s on 16 vCPUs (AMD EPYC).", "HSE06 DFPT permittivity and Born charges with their ground state (7 atoms, 36 k-points, 864-point k-mesh for the field's response in a reduced basis, 2,048-point k-mesh for the sum of the electric susceptibility, 18-point k-mesh for the exact exchange in that response): 20 min on 32 vCPUs (AMD EPYC).", "Together these used 11 vCPU-hours."]}}